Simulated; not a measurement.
{"formula": "Zr4CuAs", "space_group": "P4/mcc", "property": "relaxed structure and formation energy", "method": {"name": "r²SCAN", "program": "dft", "known_error": "On alloys and other crystals with few anions or none in our tests, it missed measured formation enthalpies by 0.05 eV per atom and volumes by 1.5% on average. Its competing phases and elements may have used any of our builds. Put on one zero, their energies agreed within 0.13 meV per atom in nine of ten, but about one magnetic run in fifty ended in another state."}, "notes": ["A learned potential took the relaxation's first steps, and DFT finished it. No distortion of lower symmetry was looked for, except any that an order of spins or orbitals brings, so the crystal may be unstable against one.", "The hull is built from a list of measured and predicted phases of these elements, in the same method. Most of those were relaxed by a learned potential and then loosely by DFT, which in a few left the potential's cell as it was.", "In our tests the cohesive energies of 22 transition metals missed by 0.4 eV per atom on average, and a compound carries its elements' errors in proportion.", "The states at the Fermi level are averaged over about 0.1 eV.", "The formation energy is relative to ω-Zr (lower in r²SCAN than its usual form), fcc Cu and black As (not its usual form).", "Our list of phases has no other structure of this formula, so none was compared."], "values": {"formation_energy_eV_per_atom": -0.546, "energy_above_hull_meV_per_atom": 65, "cohesive_energy_eV_per_atom": 5.47, "band_gap_eV": 0.0, "states_at_fermi_level_per_eV_per_atom": 0.74, "unenhanced_sommerfeld_coefficient_mJ_per_K2_per_mol_of_atoms": 1.75, "density_g_per_cm3": 7.13, "volume_Å3_per_atom": 19.53, "magnetic_order": "none", "dimensions_of_bonding": 3, "is_polar": false, "nearest_neighbours_Å": {"As–As": 2.73, "Cu–Cu": 2.73, "Zr–Cu": 2.81}, "neighbours": {"Zr": "2 Cu at 2.81 Å, 2 As at 2.85 Å and 11 Zr (1 at 2.88 and 10 at 3.24 to 3.53 Å)", "Cu": "2 Cu at 2.73 Å and 8 Zr at 2.81 Å", "As": "2 As at 2.73 Å and 8 Zr at 2.85 Å"}, "lowest_mixture_of_other_formulas": [{"formula": "Zr3As", "space_group": "P4_2/n", "share_of_atoms": 0.667, "formation_energy_eV_per_atom": -0.834, "structure_is_from": "the Materials Project"}, {"formula": "Zr7Cu10", "space_group": "Cmce", "share_of_atoms": 0.218, "formation_energy_eV_per_atom": -0.183, "structure_is_from": "the Materials Project"}, {"formula": "Zr2Cu", "space_group": "I4/mmm", "share_of_atoms": 0.115, "formation_energy_eV_per_atom": -0.128, "structure_is_from": "the Materials Project"}], "energy_above_that_mixture_meV_per_atom": 65}, "structure": {"cell": {"a": 6.556, "c": 5.452}, "sites": [["Zr", "8m", 0.153, 0.342, 0], ["Cu", "2a", 0, 0, 0.25], ["As", "2c", 0.5, 0.5, 0.25]], "relaxed_in": "r²SCAN", "before_relaxation": {"source": "a calculated one from the Alexandria database", "space_group": "P4/mcc", "cell": {"a": 6.599, "c": 5.451}, "sites": [["Zr", "8m", 0.1531, 0.3421, 0], ["Cu", "2a", 0, 0, 0.25], ["As", "2c", 0.5, 0.5, 0.25]]}}, "notes_on_the_results": {"notes": ["No lower state came from starting with parallel or opposed spins."]}, "run_times": {"relaxation_and_ground_state": ["The learned potential PET-MAD, first guess at the structure, which DFT may not use (12 atoms): 16 s on 4 vCPUs (AMD EPYC).", "r²SCAN single point, 11 runs (12 atoms): from 16 s (128 k-points, light settings) to 69 s (128 k-points, spin-polarised, light settings) on 4 vCPUs (Intel Xeon), summing to 6.6 min.", "r²SCAN relaxation (12 atoms, 160 k-points, 6 steps): 16 s on 16 vCPUs (Intel Xeon).", "r²SCAN single point with band energies (12 atoms, 180 k-points, bands at 100 k-points): 21 s on 16 vCPUs (Intel Xeon).", "Together these used 37 vCPU-minutes."]}}